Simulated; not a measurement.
{"formula": "LiYSiO4", "space_group": "P2_1/c", "property": "Bader charges", "method": {"name": "r²SCAN, with Bader's analysis of the density", "program": "our DFT code", "known_error": "In our tests on over 100 crystals, our DFT code's and VASP's mean charges of an element differed by 0.01 e in the median, and by about 0.3 e at most, in perchlorates, where our DFT code's match a calculation with all the electrons."}, "notes": ["A Bader charge is not an oxidation state: in a salt it's usually smaller, and in an alloy it also counts how the atoms share the space.", "Our own script averages the atoms' charges, and gives any maximum of the density on a bond between two like atoms of a non-metal or metalloid to those atoms.", "The remaining notes are on the crystal's structure and ground state.", "The gap in r²SCAN is typically 20 to 30% too narrow, by our tests."], "structure": {"cell": {"a": 5.405, "b": 6.181, "c": 10.835, "beta": 113.59}, "sites": [["Li", "4e", 0.0799, 0.1337, 0.4305], ["Y", "4e", 0.4465, 0.6177, 0.6523], ["Si", "4e", 0.0947, 0.6512, 0.3588], ["O", "4e", 0.1843, 0.6633, 0.9747], ["O", "4e", 0.2252, 0.0713, 0.9447], ["O", "4e", 0.2312, 0.1402, 0.2236], ["O", "4e", 0.2393, 0.6613, 0.2518]], "relaxed_in": "r²SCAN", "starting_structure": "a calculated one from the Materials Project"}, "values": {"mean_charges_e": {"Li": 0.9, "Y": 2.29, "Si": 3.3, "O": -1.62}, "mean_basin_volumes_Å3": {"Li": 3.2, "Y": 12.5, "Si": 2.8, "O": 16.1}}, "ground_state": {"method": "r²SCAN", "program": "our DFT code", "energy_above_hull_meV_per_atom": 0, "magnetic_order": "none"}, "run_times": {"this_property": ["Our DFT code, r²SCAN single point with Bader charges (28 atoms, 120 k-points): 15 s on 16 vCPUs (AMD EPYC)."]}}